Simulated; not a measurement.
{"formula": "Ta6VMn5", "space_group": "Cmmm", "property": "magnetocrystalline anisotropy and orbital moments", "method": {"name": "r²SCAN with spin–orbit coupling, in the projected form, by second variation, summed by tetrahedra", "program": "dft", "known_error": "On 20 ferromagnetic metals in our tests, given their measured structures and orders, it had the measured easy direction for 16 and the anisotropy constant within a factor of two for 10, but another order can reverse its sign. r²SCAN has no unique form for spins that can tilt. On 60 random magnets with small cells, in the DFT code but with smearing, older PAW data and coarser k-meshes, the spin–orbit part in its multicollinear form, which we trust less, differed from the projected form's by a median of 21%, and had the other sign for 6. In the projected form, second variation came within 10% of self-consistent runs for 56 of the 58 of those that had both."}, "notes": ["With so heavy an element, second variation can be a third off a self-consistent result.", "The anisotropy is for 0 K, and includes the dipolar energy. We haven't tested the orbital moments against measurements.", "An element's sites are numbered as they come in the structure.", "The remaining notes are on the crystal's structure and ground state.", "r²SCAN can give a metal moments that are too large, or that the real one lacks, and can choose the wrong order."], "caution": "Some of these results are doubtful; see the notes after them.", "structure": {"cell": {"a": 4.329, "b": 12.991, "c": 6.139}, "sites": [["Ta", "4k", 0, 0, 0.2534], ["Ta", "8n", 0, 0.3316, 0.252], ["V", "2b", 0.5, 0, 0], ["Mn", "2c", 0.5, 0, 0.5], ["Mn", "4i", 0, 0.1663, 0], ["Mn", "4j", 0, 0.1675, 0.5]], "relaxed_in": "r²SCAN", "starting_structure": "a calculated one from the Alexandria database"}, "values": {"anisotropy_constant_MJ_per_m3": 0.038, "anisotropy_energy_meV_per_magnetic_atom": 0.041, "easy_axis": "c", "hard_axis": "b", "direction_is_clear_of_the_k_point_error": false, "spin_magnetisation_T": 0.11, "orbital_moments_μB": {"spins along c": {"Ta1": -0.016, "Ta2": -0.013, "V": -0.084, "Mn1": 0.0, "Mn2": 0.014, "Mn3": 0.005}, "spins along a": {"Ta1": -0.014, "Ta2": -0.014, "V": -0.075, "Mn1": 0.006, "Mn2": 0.011, "Mn3": 0.003}}}, "ground_state": {"method": "r²SCAN", "program": "dft", "energy_above_hull_meV_per_atom": 42, "magnetic_order": "ferromagnetic"}, "notes_on_the_results": {"notes": ["Spin–orbit coupling is added to the collinear state by second variation. In r²SCAN the spin moments within atomic spheres are Ta1 −0.08, Ta2 −0.08, V 1.07, Mn1 0.25, Mn2 0.31, Mn3 0.14 μB. The magnetic atoms are taken to be those of V.", "The easiest direction comes out as c. Spins along a cost 0.041 meV per magnetic atom more, and along b, the hardest, 0.100. The barrier between the first two is K = 0.038 MJ/m³, to within about 0.060 from the k-points and how they are summed. K is too near its error, so which direction is easier isn't settled.", "In meV per magnetic atom, the energy along a less that along c is made of −0.086 from spin–orbit coupling in second variation with smearing, +0.129 from removing the smearing and −0.002 from the dipolar fields between the atoms (without a sample's shape). Half the change in each element's spin–orbit energy is Ta −0.020, V +0.007, Mn −0.017. That splits what two elements cause together equally between them, and would add up to the first part if second order were exact. Here the shares add up to −0.030, which is far from it, so they are at best a rough guide to which element causes the anisotropy.", "Orbital moments are means over a site's atoms, projected on orthogonalised (Löwdin) atomic orbitals, in second variation, and positive where parallel to the atom's spin.", "The anisotropy field 2|K|/M would be 0.87 T and the hardness 1.98, but no field, magnetic hardness or energy product is given as a value, since K's sign isn't settled.", "The dipolar part is summed over the spin density of the run without spin–orbit coupling. It leaves out each atom's field on itself, taking an atom to be all the points that lie nearest to it.", "In its projected form, r²SCAN sees the spin density only along the direction that is being tested, so a tilt of the spins away from that direction has no exchange field.", "By the DFT code's own check, second variation's spin–orbit part may be off even in sign, through terms of higher order in the coupling or too coarse a k-mesh.", "The finest k-mesh has 8,100 points. The directions' energies are summed on it by tetrahedra, which have no smearing but converge more slowly with the k-mesh. The density, the spin and orbital moments and the elements' shares have a Gaussian smearing of 0.1 eV. The PAW data and the cutoff, of 528 eV, are the defaults of the DFT code."]}, "run_times": {"this_property": ["r²SCAN single point (12 atoms, 300 k-points, spin-polarised): 59 s on 8 vCPUs (Intel Xeon).", "NumPy and SciPy, dipolar sum over the spin density: 8 s on 8 vCPUs (Intel Xeon).", "r²SCAN single point with force-theorem magnetic anisotropy, continued from the converged state, 2 runs (12 atoms, 300 k-points, spin-polarised): 11 min (2,400-point k-mesh for the non-self-consistent bands) and 33 min (8,100-point k-mesh for the non-self-consistent bands) on 8 vCPUs (Intel Xeon).", "Together these used 6.0 vCPU-hours."]}}